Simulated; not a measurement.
{"formula": "PdPt3", "space_group": "Pm-3m", "property": "band gap", "method": {"name": "HSE06, without phonons or spin–orbit coupling", "program": "dft", "known_error": "In our tests HSE06 closed several narrow gaps, of up to 0.3 eV, and an optical one of 0.75 eV. A zero can also be false where the real crystal has a lower symmetry."}, "notes": ["The remaining notes are on the crystal's structure and ground state.", "r²SCAN can give a metal moments that are too large, or that the real one lacks, and can choose the wrong order."], "caution": "The crystal's structure or ground state is in some doubt; see the notes after the results.", "values": {"band_gap_eV": 0.0}, "structure": {"cell": {"a": 3.931}, "sites": [["Pd", "1a", 0, 0, 0], ["Pt", "3c", 0, 0.5, 0.5]], "relaxed_in": "r²SCAN", "starting_structure": "a calculated one from the Alexandria database"}, "ground_state": {"method": "r²SCAN", "program": "dft", "energy_above_hull_meV_per_atom": 0, "band_gap_eV": 0.0, "band_gap_with_spin_orbit_eV": 0.0, "magnetic_order": "ferromagnetic"}, "notes_on_the_results": {"notes": ["Neither spin has a gap at the Fermi level in HSE06.", "The remaining notes are on the crystal's structure and ground state.", "The moments vanish in a run with spin–orbit coupling, so the magnetic order that is given may exist only without it."]}, "run_times": {"this_property": ["HSE06 single point with band energies (4 atoms, 256 k-points, bands at 7 k-points, spin-polarised): 17 s on 16 vCPUs (AMD EPYC).", "HSE06 single point (4 atoms, 256 k-points, spin-polarised): 15 s on 16 vCPUs (AMD EPYC).", "Together these used 8.5 vCPU-minutes."]}}